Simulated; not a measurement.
{"formula": "CaAl2O4", "space_group": "P2_1/c", "property": "elastic stiffness", "method": {"name": "r²SCAN, from the stresses under strains of about 1% with the atoms relaxed, at 0 K", "program": "dft", "known_error": "In our tests of r²SCAN on semiconductors and insulators without moments, the bulk modulus was typically 6% from the measured one (167 crystals), and the shear modulus 4%, mostly too high (57)."}, "notes": ["The constants are the independent ones, in Voigt's notation, with x along a and y in the plane of a and b.", "The first three moduli are a polycrystal's, as Hill's means of Reuss's and Voigt's bounds, and they give the sound speeds and the Debye temperature. The hydrostatic bulk modulus is a single crystal's, in the limit of zero pressure. The minimum conductivity is Cahill's estimate of what vibrations alone would carry in the same solid fully disordered, at high temperature, and isn't the crystal's.", "An elastically stable crystal can still have unstable vibrations.", "The remaining notes are on the crystal's structure and ground state.", "The measured crystal that matches it was made under high pressure, and may be only metastable at normal pressure.", "A real form can lie above another if it is made at high pressure or temperature. DFT can also misrank two forms, as r²SCAN puts rutile above anatase, and hcp Co above bcc.", "The gap in r²SCAN is typically 20 to 30% too narrow, by our tests."], "caution": "The crystal's structure or ground state is in some doubt; see the notes after the results.", "structure": {"cell": {"a": 7.937, "b": 8.604, "c": 10.274, "beta": 94.99}, "sites": [["Ca", "4e", 0.0008, 0.2141, 0.128], ["Ca", "4e", 0.4653, 0.2413, 0.1461], ["Al", "4e", 0.1787, 0.5559, 0.1388], ["Al", "4e", 0.2255, 0.0591, 0.3682], ["Al", "4e", 0.2934, 0.6081, 0.6162], ["Al", "4e", 0.304, 0.0976, 0.8901], ["O", "4e", 0.0212, 0.5156, 0.8301], ["O", "4e", 0.151, 0.7424, 0.0726], ["O", "4e", 0.2147, 0.0654, 0.0393], ["O", "4e", 0.23, 0.2442, 0.2921], ["O", "4e", 0.2712, 0.0777, 0.5376], ["O", "4e", 0.2844, 0.5752, 0.2974], ["O", "4e", 0.3495, 0.5665, 0.7824], ["O", "4e", 0.4886, 0.6578, 0.5612]], "relaxed_in": "r²SCAN", "starting_structure": "a measured one from the Crystallography Open Database"}, "values": {"bulk_modulus_GPa": 90.2, "shear_modulus_GPa": 48.7, "young_modulus_GPa": 124, "poisson_ratio": 0.27, "elastically_stable": true, "elastic_constants_GPa": {"C11": 119, "C12": 45.6, "C13": 65.1, "C22": 172, "C23": 61.4, "C33": 202, "C44": 43.2, "C55": 54.7, "C66": 46.0, "C15": 0.7, "C25": -7.9, "C35": 10.6, "C46": 8.9}, "density_g_per_cm3": 3.0, "hydrostatic_bulk_modulus_GPa": 87.3, "bulk_modulus_bounds_GPa": [87.3, 93.1], "shear_modulus_bounds_GPa": [47.2, 50.2], "universal_anisotropy_index": 0.39, "bulk_over_shear_modulus": 1.85, "young_moduli_along_x_y_z_GPa": [93.7, 145, 155], "linear_compressibilities_along_x_y_z_per_TPa": [5.99, 3.54, 1.94], "longitudinal_sound_speed_km_per_s": 7.19, "transverse_sound_speed_km_per_s": 4.03, "mean_sound_speed_km_per_s": 4.48, "debye_temperature_K": 575, "minimum_lattice_thermal_conductivity_W_per_m_K": 1.6}, "measured": ["Measured: density 2982 kg/m³, or 2.982 g/cm³ (monoclinic).", "Measured: density 2.98 g/cm³ (printed as relative density).", "Measured: density 2.981 g/cm³ (298 K)."], "ground_state": {"method": "r²SCAN", "program": "dft", "energy_above_hull_meV_per_atom": 10, "magnetic_order": "none"}, "notes_on_the_results": {"notes": ["The remaining notes are on the crystal's structure and ground state.", "The crystal lies 10 meV per atom above another structure of this formula, one from the Materials Project in space group P2_1/m."]}, "run_times": {"this_property": ["r²SCAN relaxation in a fixed cell for the elastic constants, 9 runs (56 atoms, 36 k-points): from 23 s (2 steps) to 67 s (5 steps) on 16 vCPUs (AMD EPYC), summing to 7.0 min."]}}